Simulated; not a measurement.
{"formula": "Bi12GeO20", "space_group": "I23", "property": "point defect", "of": {"defect": "Sn on Bi's site"}, "method": {"name": "r²SCAN supercell at one k-point, searched from several starting structures in PBEsol, relaxed in VASP, given its energies by single points in our DFT code, corrected for its size, and set against HSE06's band edges", "program": "VASP 6.6.1 for the supercells' structures, with our DFT code for their energies, our DFT code for the band edges and the permittivity, and pydefect 0.10.1 for the correction", "known_error": "Twenty donors' levels were 0.15 eV from measured ones on average, but the seven deeper than 0.1 eV were 0.4 off and the worst 1.4; formation energies were 0.5 eV off for Schottky and Frenkel pairs, nearly all in halides, and a like calculation of neutral oxygen vacancies was 0.8 eV off. All those tests but the oxygen vacancies' had VASP's energies for the supercells, and not our DFT code's. The cells weren't relaxed again in our DFT code, which would usually change the energies only slightly. A capture's relaxation and emission peak are more sensitive to that."}, "notes": ["Charges from +1 to −1 were calculated, in a supercell of 66 atoms whose images lie 10.2 Å apart. There, at one mean-value k-point, away from Γ, VASP relaxed seven defect structures with PBEsol, and then, with r²SCAN, the best at each charge that the defect held. A relaxation stops, often at its first step in the second functional, once it is predicted to gain under 4 meV more in the first or 8 meV in the second, and that gain is counted. One that runs out of steps may have up to 50 meV left. The size correction (after Kumagai and Oba) uses a static permittivity of 37.", "Only the nearest neighbours are listed, so longer bonds may be left out. In such a compound of Bi, HSE06's gap may be too wide as well as too narrow, and the levels' depths err with it. The edges' error also passes into the formation energies of charged states, and of those with a shallow or localised carrier.", "The remaining notes are on the crystal's structure and ground state.", "With spin–orbit coupling a gap in r²SCAN is usually too narrow, so it needn't be nearer the real one than the gap without."], "caution": "The crystal's structure or ground state is in some doubt; see the notes after the results.", "values": {"host_band_gap_eV": 3.62, "stable_charges": [1, -1], "transition_levels": [{"charges": "+1/-1", "above_valence_band_eV": 2.09, "below_conduction_band_eV": 1.54}], "formation_energy_with_fermi_level_at_valence_band_top_eV": {"+1": -0.57, "0": 1.78, "-1": 3.6}, "formation_energy_with_fermi_level_in_mid_gap_eV": 1.24, "growth_for_these_energies": {"favours_the_defect": "most", "chemical_potentials_from_elements_at_0_K_eV": {"Sn": -1.36, "Bi": 0.0}, "in_equilibrium_with": ["elemental Bi", "solid Bi₄Ge₃O₁₂ from the Materials Project", "solid Bi₂Sn₂O₇ from OQMD"]}, "capture_of_a_carrier": {"charge_before": -1, "captures": "hole", "zero_phonon_line_eV": 1.82, "relaxation_energy_eV": null, "mean_phonon_energy_meV": null, "huang_rhys_factor": null, "classical_barrier_to_nonradiative_capture_eV": null, "emission_peak_if_radiative_eV": null, "emission_width_at_300_K_eV": null}}, "structure": {"cell": {"a": 10.191}, "sites": [["Bi", "24f", 0.0165, 0.1762, 0.6813], ["Ge", "2a", 0, 0, 0], ["O", "8c", 0.1004, 0.1004, 0.1004], ["O", "8c", 0.3049, 0.3049, 0.3049], ["O", "24f", 0.0127, 0.3663, 0.2514]], "relaxed_in": "r²SCAN", "starting_structure": "a measured one from the Crystallography Open Database"}, "ground_state": {"method": "r²SCAN", "program": "our DFT code", "energy_above_hull_meV_per_atom": 0, "magnetic_order": "none"}, "notes_on_the_results": {"notes": ["Aligned by the mean electrostatic potential, HSE06's valence-band top lies 0.51 eV below r²SCAN's, and its conduction-band bottom 0.20 eV above r²SCAN's, whose gap is 2.91 eV with the supercell's settings. These values leave out spin–orbit coupling, which narrows the ground state's gap by 0.32 eV. Unless it is said below, a deep level stays put while those edges move, so its depth changes by that edge's shift.", "The formation energies and levels are from single points in our DFT code with r²SCAN, at the same k-point, on the structures that VASP relaxed: the perfect cell's and the defect's at charges of +1, 0 and −1. The elements' energies are our DFT code's too, as the chemical potentials are. The structures, the spins, the orbitals that decide which states count and the relaxation that follows a capture are VASP's. So are r²SCAN's own gap and band edges above.", "The level (+1/−1) takes more than one electron at once (negative U), and there the charge 0 lies 0.26 eV higher.", "At a charge of −1, it has 3 O at 2.08 to 2.20 Å, where Bi had 3 O at 2.08 to 2.22 Å. At a charge of +1, it has 5 O at 1.97 to 2.15 Å, where Bi had 3 O at 2.08 to 2.22 Å, and lies 0.3 Å off the site, and one O atom has moved 0.9 Å towards the defect's site.", "At a charge of −1 the defect can capture a hole from the valence-band top, which frees 1.82 eV. The energy that the atoms then give to phonons is uncertain, since before they move the captured carrier may lie partly in a band, so it isn't given, and nor is what follows from it. Any error in HSE06's gap passes into these energies. This capture is at the level (0/−1), 1.82 eV above the valence-band top and 1.80 eV below the conduction-band bottom. That isn't among the levels above, since the state at a charge of 0 misses being stable by 0.26 eV where it comes nearest. In that state, with one unpaired electron and 42% of the atoms' spin on one Sn, it has 4 O at 2.01 to 2.39 Å, where Bi had 3 O at 2.08 to 2.22 Å.", "O₂ is taken as no richer than at 1000 K and 1 bar, and all else is at 0 K. With the Fermi level less than 0.57 eV above the valence-band top, or less than 0.02 eV below the conduction-band bottom, its energy is below zero, so it would form until it had pushed the Fermi level back.", "The remaining notes are on the crystal's structure and ground state.", "The ground state's band edges weren't searched for again with spin–orbit coupling, so its gap with that may be too wide.", "Without spin–orbit coupling, a wide gap in r²SCAN of an oxide of Bi is typically within about 10% of the measured edge of absorption."]}, "run_times": {"this_property": ["Our DFT code, r²SCAN single point, 5 runs: from 18 s (66 atoms, 1 k-point) to 55 s (33 atoms, 5×5×5 k-mesh) on 4 vCPUs (Intel Xeon), summing to 3.1 min.", "Our DFT code, HSE06 single point with band energies (33 atoms, 3×3×3 k-mesh, bands at 2 k-points): 2.7 min on 16 vCPUs (Intel Xeon).", "Our DFT code, r²SCAN single point with band energies (33 atoms, 32 k-points, bands at 4 k-points): 27 s on 4 vCPUs (AMD EPYC).", "Our DFT code, r²SCAN DFPT Γ-point phonons, permittivity and Born charges with their ground state (33 atoms, 3×3×3 k-mesh, further k-points of its own for the field's response): 2.0 min on 16 vCPUs (AMD EPYC).", "pydefect, finite-size charge corrections, 9 runs: 2 to 3 s each on 4 vCPUs (AMD EPYC), summing to 22 s.", "Its runs, timed or not, include those on the perfect crystal, and any on an element, but not those behind its hull of competing phases."]}}